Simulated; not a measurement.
{"formula": "Hf3Mn2Si4", "space_group": "C2/m", "property": "altermagnetism and spin splitting", "method": {"name": "r²SCAN", "program": "dft", "known_error": "Its classing of a given order agreed with a second analysis for all 137 antiferromagnets in our tests, so it is as sure as the calculated order and structure."}, "notes": ["These values belong to the calculated collinear order, which may well not be the real one, and another order would have others.", "The values leave out spin–orbit coupling.", "The remaining notes are on the crystal's structure and ground state.", "r²SCAN can give a metal moments that are too large, or that the real one lacks, and can choose the wrong order."], "structure": {"cell": {"a": 10.296, "b": 3.837, "c": 7.654, "beta": 111.09}, "sites": [["Hf", "2a", 0, 0, 0], ["Hf", "4i", 0.3741, 0, 0.3051], ["Mn", "4i", 0.3131, 0, 0.6406], ["Si", "4i", 0.0773, 0, 0.4075], ["Si", "4i", 0.2865, 0, 0.9299]], "relaxed_in": "r²SCAN", "starting_structure": "a calculated one from the Alexandria database"}, "values": {"is_altermagnet": false, "largest_spin_moment_within_a_sphere_μB": 2.47}, "ground_state": {"method": "r²SCAN", "program": "dft", "energy_above_hull_meV_per_atom": 110, "magnetic_order": "antiferromagnetic"}, "notes_on_the_results": {"notes": ["In the calculated order, spins are parallel out to 3.84 Å, and opposed in all of the Mn–Mn pairs at 5.04 Å and in none at 5.46 Å. The real crystal's pattern can be another.", "It isn't an altermagnet, since a translation takes one spin's atoms to the other's, which makes the two spins' bands the same at every k-point. None of the orders that were searched is one."]}}